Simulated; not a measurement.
{"formula": "Ag2CrF8", "space_group": "P-1", "property": "dielectric response", "method": {"name": "r²SCAN+U (U = 1 eV on Cr) finite displacements for the vibrations and the Born charges, by forces and Berry phases, and HSE06 perturbation theory for the electronic permittivity, at 0 K, in its magnetic order", "program": "dft", "known_error": "In our tests of this method on magnetic insulators in which HSE06 gave a value, most of them with a U, the electronic permittivity was typically 5% from the measured one (12 crystals, whose mean errors reached 10%), and the static one typically 7% (15, many measured at room temperature, whose mean errors reached 21%), but no tested crystal had a moment on a 4d or 5d metal."}, "notes": ["Perturbation theory here doesn't take r²SCAN with spin, so the electronic permittivity is HSE06's, on the same structure.", "The indices and the reflectance, at normal incidence, hold well below the gap and above the vibrations, and the polarisability is by Clausius and Mossotti's relation. A single permittivity is a mean over directions, and the single index and the reflectance follow from the mean electronic permittivity. The principal indices are listed lowest first, and the birefringence is their spread.", "Tensors have x along a and y in the plane of a and b, and a Born tensor is that of the atom at its site's listed position, with a row for each direction of the field. An element's sites are numbered in the structure's order.", "The listed frequencies are harmonic, at Γ and transverse, with each degenerate set given once, and a negative one is imaginary. Stability away from Γ wasn't calculated.", "The remaining notes are on the crystal's structure and ground state.", "r²SCAN can choose the wrong magnetic order, or give one to a crystal that really has none."], "caution": "Some of these results are doubtful; see the notes after them.", "values": {"static_permittivity": null, "electronic_permittivity": 4.12, "ionic_permittivity": null, "refractive_index": 2.03, "principal_refractive_indices": [1.722, 1.903, 2.404], "birefringence": 0.682, "reflectance_below_the_gap": 0.116, "electronic_polarisability_Å3_per_formula_unit": 17.0, "static_permittivity_tensor": null, "electronic_permittivity_tensor": [[5.78, 0.01, 0.09], [0.01, 2.98, 0.09], [0.09, 0.09, 3.61]], "born_charges_e": [{"site": "Ag", "mean": 2.94, "tensor": [[3.66, 0.05, 0.14], [0.05, 2.43, 0.25], [0.02, 0.27, 2.72]]}, {"site": "Cr", "mean": 3.96, "tensor": [[3.45, -0.11, 0.43], [-0.14, 5.25, -0.58], [0.7, 0.65, 3.17]]}, {"site": "F1", "mean": -1.05, "tensor": [[-0.76, 0.01, 0.24], [0.13, -0.57, -0.19], [1.11, -0.29, -1.81]]}, {"site": "F2", "mean": -1.28, "tensor": [[-0.82, 0.42, -0.3], [0.71, -1.95, 0.9], [-0.61, 0.76, -1.06]]}, {"site": "F3", "mean": -1.21, "tensor": [[-0.67, -0.41, -0.24], [-0.78, -1.86, -0.64], [-0.86, -1.12, -1.09]]}, {"site": "F4", "mean": -1.38, "tensor": [[-3.14, -0.03, -0.05], [-0.03, -0.67, -0.01], [0, 0.05, -0.34]]}], "infrared_active_frequencies_cm-1": [-64, 81, 162, 188, 203, 217, 264, 293, 299, 333, 359, 436, 530, 576, 623], "permittivity_that_each_adds": null, "other_optical_frequencies_cm-1": [52, 58, 69, 88, 124, 189, 195, 252, 286, 313, 349, 438, 463, 489, 593], "highest_polar_longitudinal_frequency_cm-1": 719}, "structure": {"cell": {"a": 4.219, "b": 5.315, "c": 6.708, "alpha": 68.28, "beta": 90.03, "gamma": 91.8}, "sites": [["Ag", "2i", 0.2291, 0.2916, 0.4131], ["Cr", "1a", 0, 0, 0], ["F", "2i", 0.2525, 0.0986, 0.7564], ["F", "2i", 0.2283, 0.7101, 0.1308], ["F", "2i", 0.2413, 0.2018, 0.1084], ["F", "2i", 0.2692, 0.7044, 0.5711]], "relaxed_in": "r²SCAN", "starting_structure": "a calculated one from the Alexandria database"}, "ground_state": {"method": "r²SCAN", "program": "dft", "energy_above_hull_meV_per_atom": 55, "magnetic_order": "antiferromagnetic"}, "notes_on_the_results": {"notes": ["In r²SCAN the gap is under 0.3 eV, so the crystal was relaxed again in r²SCAN+U, with a U of 1 eV on Cr. These results are for that crystal, and the structure that is given is the one from which it began. The new cell is 0.1% smaller, and its gap on the k-mesh is 0.37 eV.", "The static permittivity is too unsure to count as a result. A vibration at Γ is imaginary, at 64i cm⁻¹, so in r²SCAN+U the crystal would distort, unless zero-point motion or heat holds it. The ions' response holds only at a minimum. Moving the atoms along the vibration at 64i cm⁻¹ would lower the space group to P1. From the electrons and the real vibrations alone, the static permittivity would be principal values of 5.44, 6.94 and 9.54, with a mean of 7.31. That leaves out a polar vibration that came out imaginary or at zero, so a real crystal's value may be far higher for a field along that vibration's dipole.", "The lowest optical vibration's kinetic energy is 51% F and 40% Ag, and the highest one's 59% F and 41% Cr.", "By site, the lowest vibration's kinetic energy is 40% Ag, 18% F2, 18% F3 and 15% F1.", "Where the gap without exact exchange is narrow or closed, as it is here, HSE06's electronic permittivity can be far off.", "The structure's symmetry forbids piezoelectricity.", "For comparison, the crystal was relaxed again and calculated wholly in PBEsol, with a U of 5 eV on Ag and 2.8 eV on Cr. Against the new cell's, its volume there is 7.8% larger, and its space group is C2/m. Its gap on the k-mesh is then 0.55 eV. That gives a mean electronic permittivity of 5.23 and a static one of 9.40, with the lowest vibration at 51 cm⁻¹. That relaxation, and any run in PBEsol with phonons or Berry phases, count in this record's times, but not in its values.", "The remaining notes are on the crystal's structure and ground state.", "Without a U, the gap in r²SCAN of a compound with moments on an open d shell can be several times too narrow."]}, "run_times": {"this_property": ["r²SCAN+U single point, 6 runs (22 atoms, spin-polarised): from 6 s (3×3×3 k-mesh, light settings) to 58 s (192 k-points) on 16 vCPUs, summing to 2.1 min.", "r²SCAN+U search for the lowest filling of the orbitals, 2 runs (22 atoms, 12 k-points, spin-polarised, light settings): 17 s to 2.1 min each on 4 vCPUs (AMD EPYC).", "r²SCAN+U relaxation (22 atoms, 80 k-points, spin-polarised, 9 steps): 26 s on 16 vCPUs (AMD EPYC).", "r²SCAN+U single point with band energies, 3 runs (22 atoms, 150 k-points, spin-polarised): from 22 s (bands at 30 k-points) to 2.2 min (bands at 279 k-points) on 16 vCPUs, summing to 3.3 min.", "r²SCAN+U finite-difference Γ-point phonons with their ground state (22 atoms, 150 k-points, spin-polarised): 16 min on 16 vCPUs (AMD EPYC).", "r²SCAN+U single point with Berry-phase polarisation, 34 runs (22 atoms, 6×6×6 k-mesh, spin-polarised): 32 s to 3.2 min each on 16 vCPUs, summing to 50 min.", "HSE06 single point (22 atoms, 36 k-points, spin-polarised): 9.6 min on 16 vCPUs (AMD EPYC).", "HSE06 DFPT permittivity and Born charges with their ground state (22 atoms, 36 k-points, further k-points of its own for the field's response, spin-polarised): 11 min on 32 vCPUs (AMD EPYC).", "PBEsol+U single point, 7 runs (22 atoms, spin-polarised): from 15 s (24 k-points, light settings) to 25 s (36 k-points) on 4 vCPUs (AMD EPYC), summing to 2.5 min.", "PBEsol+U single point, 2 runs (22 atoms, spin-polarised): 2.6 min (144 k-points) and 3.7 min (192 k-points) on 16 vCPUs (Intel Xeon).", "PBEsol+U search for the lowest filling of the orbitals, 2 runs (22 atoms, spin-polarised, light settings): 12 s (8 k-points) and 80 s (12 k-points) on 4 vCPUs (AMD EPYC).", "PBEsol+U relaxation, 2 runs (22 atoms, spin-polarised): 60 s (80 k-points, 28 steps) and 69 s (64 k-points, 15 steps) on 16 vCPUs (AMD EPYC).", "PBEsol+U single point with band energies, 2 runs (22 atoms, 144 k-points, spin-polarised): 29 s (bands at 77 k-points) and 55 s (bands at 267 k-points) on 16 vCPUs (AMD EPYC).", "PBEsol+U DFPT Γ-point phonons, permittivity and Born charges with their ground state (22 atoms, 144 k-points, further k-points of its own for the field's response, spin-polarised): 15 min on 16 vCPUs (Intel Xeon).", "Together these used 35 vCPU-hours."]}}